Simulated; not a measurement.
{"material": "SrNi4Sn2", "space_group": "I4/mcm (140)", "method": "Plane-wave PAW DFT in our DFT code, on a perfect, fully ordered crystal, which may really be disordered, or stable only at another pressure or temperature. The main method, r²SCAN, relaxed it at 0 K within its space group, and searched its primitive cell for a lower electronic or magnetic state. Its Fermi surface is in r²SCAN, PBEsol, LAK (the meta-GGA of Lebeda, Aschebrock and Kümmel), HSE06 and r²SCAN with spin–orbit coupling, all from that structure and any moments, with no further search. Spin–orbit coupling is left out unless it's named. The interpolated bands were cut into sheets at a row of energies, for a thermal mean at 295 K, and Chambers's formula was summed over the electrons' semiclassical orbits on them, without magnetic breakdown. Except in any section on phonons, the scattering isn't calculated. Every state is assumed to have either the same mean free path λ or the same relaxation time, whose size then cancels from the weak-field Hall coefficient. In r²SCAN, PBEsol, LAK, HSE06 and r²SCAN with spin–orbit coupling the sheets are the program's coarser ones, since the run with the usual ones failed. The Hall tensors for assumed scattering in r²SCAN, PBEsol, LAK, HSE06 and r²SCAN with spin–orbit coupling, at 295 K, and any bands' parts of them, come instead from further runs, in which our own code summed the weak-field limit of Chambers's formula over the sheets' triangles, with no orbits. Those sheets were cut at the usual accuracy, though in HSE06 without the program's optional refinement.", "definitions": "The Hall tensor R is that of E = (R B) × J, and is negative for electrons. Its mean is a third of its trace. The Hall density is 1/|eR|, from that mean, and counts the carriers only for a single round pocket. ρλ is the resistivity times an equal path, and its mean is that of the mean conductivity. The Hall mobility is the size of the mean R over the mean resistivity, so in an anisotropic metal it mixes directions. It's left out where the anisotropy is extreme, or puts it above the mobility for every choice of axes. The ballistic conductance is per area of the named plane. x lies along a, y in the plane of a and b, and z at right angles to both.", "tests": "Our tests, as shares of a Hall tensor's largest component (or of 0.5e-10 m³/C, if that is more), for assumed scattering: in the main method, finer meshes and sheets moved about 4,000 metals' tensors at 0 K by a median 0.3%, about one in 100 by over 10%, and the worst by 56%. Our own sum over the triangles stands in for the orbits where the usual sheets failed, where ρλ differs over tenfold between directions, or where the tensors at 0 and 295 K lie very far apart. In PBEsol, VASP with BoltzTraP2 repeated 131 cells of up to 8 atoms within a median 2.5% for equal paths and 5% for equal times, though a tenth were over about 20% off, and the worst 73%. The finer settings moved the mean transverse magnetoresistance at 100 T nm by a median 0.3% of itself and up to 20%, where it's over 0.001%. HSE06's k-mesh is twice as coarse as the others', and neither it nor the phonons' meshes were tested.", "lab_check": "Our Hall coefficients missed their lab check, which was fixed beforehand for equal paths. In 15 nonmagnetic compounds at room temperature, two of them silicides and none an aluminide, the main method's differed from the measured ones by a median 59%, with one sign wrong, and 5 of 14 elements' signs were wrong too. For equal times the compounds' differed by 57%, with no sign wrong. With the phonons' own scattering they differed by 39%, with no sign wrong, in the 14 that gave a value. Most of the measurements are of films or were read off figures, and three doubtful ones were left out. Other studies of three of our worst misses, which we looked for only afterwards, differ from those used by up to tenfold and lie nearer to ours, so these figures may overstate our errors up to twofold.", "doubts": ["Some of these results are doubtful; see the notes after them."], "with_the_phonons'_scattering": "Its phonons weren't calculated, so its stability is unchecked too.", "Hall_coefficient_at_295_K_for_assumed_scattering_1e-10_m3_C": {"r²SCAN": {"equal_mean_free_paths": {"field along a": -0.593, "field along c": -2.15, "mean": -1.11}, "equal_relaxation_times": {"field along a": -1.21, "field along c": -2.34, "mean": -1.58}}, "PBEsol": {"equal_mean_free_paths": {"field along a": -0.563, "field along c": -2.14, "mean": -1.09}, "equal_relaxation_times": {"field along a": -1.22, "field along c": -2.28, "mean": -1.57}}, "LAK": {"equal_mean_free_paths": {"field along a": -0.412, "field along c": -2.06, "mean": -0.961}, "equal_relaxation_times": {"field along a": -0.786, "field along c": -2.65, "mean": -1.41}}, "HSE06": {"equal_mean_free_paths": {"field along a": -0.474, "field along c": -1.59, "mean": -0.846}, "equal_relaxation_times": {"field along a": -1.18, "field along c": -1.52, "mean": -1.29}}, "r²SCAN with spin–orbit coupling": {"equal_mean_free_paths": {"field along a": -0.267, "field along c": -2.23, "mean": -0.92}, "equal_relaxation_times": {"field along a": -0.977, "field along c": -2.4, "mean": -1.45}}}, "its_mean_for_equal_paths": {"sign": "All 5 methods with a value have it negative, though they share that assumption.", "range_across_methods_1e-10_m3_C": 0.264, "as_percent_of_their_mean_size": 27.0}, "from_that_mean": {"r²SCAN": {"sign": "as of electrons", "Hall_density_1e22_per_cm3": 5.61, "Hall_density_per_atom": 0.951, "Hall_mobility_for_each_nm_of_path_cm2_V_s": 0.748}, "PBEsol": {"sign": "as of electrons", "Hall_density_1e22_per_cm3": 5.73, "Hall_density_per_atom": 0.971, "Hall_mobility_for_each_nm_of_path_cm2_V_s": 0.73}, "LAK": {"sign": "as of electrons", "Hall_density_1e22_per_cm3": 6.5, "Hall_density_per_atom": 1.1, "Hall_mobility_for_each_nm_of_path_cm2_V_s": 0.645}, "HSE06": {"sign": "as of electrons", "Hall_density_1e22_per_cm3": 7.37, "Hall_density_per_atom": 1.25, "Hall_mobility_for_each_nm_of_path_cm2_V_s": 0.577}, "r²SCAN with spin–orbit coupling": {"sign": "as of electrons", "Hall_density_1e22_per_cm3": 6.79, "Hall_density_per_atom": 1.15, "Hall_mobility_for_each_nm_of_path_cm2_V_s": 0.597}}, "by_band_in_r²SCAN_for_equal_paths": {"about": "The bands near the Fermi level, upwards in energy, but for those with next to no part. Two that a screw axis sticks together on a face of the zone count as one.", "bands": [{"percent_of_the_conductivity": 4.0, "part_of_the_mean_Hall_coefficient_1e-10_m3_C": 1.16}, {"percent_of_the_conductivity": 54.1, "part_of_the_mean_Hall_coefficient_1e-10_m3_C": 1.63}, {"percent_of_the_conductivity": 33.3, "part_of_the_mean_Hall_coefficient_1e-10_m3_C": -2.86}, {"percent_of_the_conductivity": 8.6, "part_of_the_mean_Hall_coefficient_1e-10_m3_C": -1.03}, {"percent_of_the_conductivity": 0.0, "part_of_the_mean_Hall_coefficient_1e-10_m3_C": -0.006}]}, "magnetoresistance": {"about": "The rise of the resistivity in a field, in % and to no finer than 0.001, for equal paths. It depends only on the field times the path. A mean is over fields and currents along x, y and z. These values have no lab check.", "transverse_mean": {"r²SCAN": {"100 T nm": 3.6, "1000 T nm": 56.0}, "PBEsol": {"100 T nm": 3.7, "1000 T nm": 59.0}, "LAK": {"100 T nm": 3.4, "1000 T nm": 56.0}, "HSE06": {"100 T nm": 3.6, "1000 T nm": 58.0}, "r²SCAN with spin–orbit coupling": {"100 T nm": 3.1, "1000 T nm": 55.0}}, "longitudinal_mean": {"r²SCAN": {"100 T nm": 1.7, "1000 T nm": 26.0}, "PBEsol": {"100 T nm": 1.8, "1000 T nm": 26.0}, "LAK": {"100 T nm": 1.7, "1000 T nm": 26.0}, "HSE06": {"100 T nm": 1.7, "1000 T nm": 27.0}, "r²SCAN with spin–orbit coupling": {"100 T nm": 1.5, "1000 T nm": 24.0}}, "in_r²SCAN_at_100_T_nm": {"field along x": {"current along x": 2.1, "current along y": 3.4, "current along z": 5.2}, "field along y": {"current along x": 3.4, "current along y": 2.1, "current along z": 5.2}, "field along z": {"current along x": 2.1, "current along y": 2.0, "current along z": 0.94}}}, "Fermi_surface": {"r²SCAN": {"rho_lambda_1e-16_ohm_m2": {"along a": 19.0, "along c": 10.4, "mean": 14.9}, "mean_speed_1e5_m_s": 3.53, "ballistic_conductance_1e15_S_m2": {"(001)": 0.598, "(100)": 0.411, "(110)": 0.407, "(101)": 0.56, "(111)": 0.515}}, "PBEsol": {"rho_lambda_1e-16_ohm_m2": {"along a": 18.7, "along c": 10.6, "mean": 14.9}, "mean_speed_1e5_m_s": 3.38, "ballistic_conductance_1e15_S_m2": {"(001)": 0.589, "(100)": 0.417, "(110)": 0.412, "(101)": 0.555, "(111)": 0.513}}, "LAK": {"rho_lambda_1e-16_ohm_m2": {"along a": 19.6, "along c": 10.1, "mean": 14.9}, "mean_speed_1e5_m_s": 3.49, "ballistic_conductance_1e15_S_m2": {"(001)": 0.609, "(100)": 0.403, "(110)": 0.399, "(101)": 0.563, "(111)": 0.516}}, "HSE06": {"rho_lambda_1e-16_ohm_m2": {"along a": 19.0, "along c": 10.1, "mean": 14.7}, "mean_speed_1e5_m_s": 4.94, "ballistic_conductance_1e15_S_m2": {"(001)": 0.615, "(100)": 0.413, "(110)": 0.409, "(101)": 0.568, "(111)": 0.524}}, "r²SCAN with spin–orbit coupling": {"rho_lambda_1e-16_ohm_m2": {"along a": 19.5, "along c": 10.9, "mean": 15.4}, "mean_speed_1e5_m_s": 3.42, "ballistic_conductance_1e15_S_m2": {"(001)": 0.57, "(100)": 0.399, "(110)": 0.396, "(101)": 0.538, "(111)": 0.497}}}, "at_0_K": {"Hall_coefficient_1e-10_m3_C": {"r²SCAN": {"equal_mean_free_paths": {"field along a": -0.177, "field along c": -2.46, "mean": -0.937}, "equal_relaxation_times": {"field along a": -1.34, "field along c": -2.49, "mean": -1.72}}}, "largest_change_of_a_component_with_finer_meshes_and_sheets_in_r²SCAN": {"equal_mean_free_paths": {"1e-10_m3_C": 0.043, "percent_of_the_largest_component": 1.8}, "equal_relaxation_times": {"1e-10_m3_C": 0.034, "percent_of_the_largest_component": 1.4}}}, "copper_calculated_likewise": {"Hall_coefficient_at_295_K_1e-10_m3_C": {"with_the_phonons'_scattering": {"r²SCAN": -0.399, "PBEsol": -0.389, "RPBE": -0.477}, "equal_mean_free_paths": {"r²SCAN": -0.357, "PBEsol": -0.358, "LAK": -0.35, "HSE06": -0.375}, "equal_relaxation_times": {"r²SCAN": -0.452, "PBEsol": -0.453, "LAK": -0.444, "HSE06": -0.472}}, "transverse_magnetoresistance_at_100_T_nm_percent": {"r²SCAN": 0.027, "PBEsol": 0.027, "LAK": 0.027, "HSE06": 0.028}}, "structure_in_r²SCAN": {"conventional_cell": {"lengths_A": [7.8361, 7.8361, 7.7263], "angles_deg": [90.0, 90.0, 90.0]}, "primitive_vectors_A": [[-3.918, 3.918, 3.8631], [3.918, -3.918, 3.8631], [3.918, 3.918, -3.8631]], "fractional_sites": [["Sr", 0.25, 0.25, 0.0], ["Sr", 0.75, 0.75, 0.0], ["Ni", 0.7951, 0.2951, 0.7679], ["Ni", 0.5272, 0.0272, 0.2321], ["Ni", 0.2951, 0.5272, 0.5], ["Ni", 0.0272, 0.7951, 0.5], ["Ni", 0.9728, 0.2049, 0.5], ["Ni", 0.7049, 0.4728, 0.5], ["Ni", 0.4728, 0.9728, 0.7679], ["Ni", 0.2049, 0.7049, 0.2321], ["Sn", 0.8387, 0.3387, 0.1774], ["Sn", 0.1613, 0.6613, 0.8226], ["Sn", 0.3387, 0.1613, 0.5], ["Sn", 0.6613, 0.8387, 0.5]]}, "notes_on_the_results": {"doubts": ["In HSE06 the program warned of a possible lower state, with a gap or unpaired spins, though true metals can get that warning too. None was searched for.", "In r²SCAN its bands' parts of the mean Hall coefficient for equal paths nearly cancel, so unequal scattering could change even its sign."]}, "run_times": ["r²SCAN relaxation of the crystal, with a search for lower electronic states, in our DFT code (14 atoms): 806 s on 32 vCPUs (Intel Xeon).", "r²SCAN Fermi sheets at 295 K, with their orbits in a magnetic field, in our DFT code, in which at least one calculation stopped for want of memory: 260 s on 16 vCPUs (Intel Xeon).", "r²SCAN Fermi sheets at 295 K, with their orbits in a magnetic field, in our DFT code (14 atoms): 315 s on 16 vCPUs (Intel Xeon).", "r²SCAN Fermi sheets at 0 K, with their orbits in a magnetic field, in our DFT code, 2 runs (14 atoms): 38 to 123 s each on 16 vCPUs (AMD EPYC, Intel Xeon).", "PBEsol Fermi sheets at 295 K, with their orbits in a magnetic field, in our DFT code, in which at least one calculation stopped for want of memory: 360 s on 16 vCPUs (Intel Xeon).", "PBEsol Fermi sheets at 295 K, with their orbits in a magnetic field, in our DFT code (14 atoms): 125 s on 16 vCPUs (Intel Xeon).", "LAK Fermi sheets at 295 K, with their orbits in a magnetic field, in our DFT code, in which at least one calculation stopped for want of memory: 146 s on 16 vCPUs (AMD EPYC).", "LAK Fermi sheets at 295 K, with their orbits in a magnetic field, in our DFT code (14 atoms): 173 s on 16 vCPUs (AMD EPYC).", "HSE06 Fermi sheets at 295 K, with their orbits in a magnetic field, in our DFT code, in which at least one calculation stopped for want of memory: 323 s on 16 vCPUs (Intel Xeon).", "HSE06 Fermi sheets at 295 K, with their orbits in a magnetic field, in our DFT code (14 atoms): 130 s on 16 vCPUs (Intel Xeon).", "r²SCAN with spin–orbit coupling Fermi sheets at 295 K, with their orbits in a magnetic field, in our DFT code, in which at least one calculation stopped for want of memory: 361 s on 16 vCPUs (AMD EPYC).", "r²SCAN with spin–orbit coupling Fermi sheets at 295 K, with their orbits in a magnetic field, in our DFT code (14 atoms): 210 s on 16 vCPUs (Intel Xeon).", "r²SCAN Fermi sheets at 295 K, for the sum over their triangles, in our DFT code (14 atoms): 1,111 s on 16 vCPUs (Intel Xeon).", "PBEsol Fermi sheets at 295 K, for the sum over their triangles, in our DFT code, in which at least one calculation stopped for want of memory, 2 runs: 63 to 94 s each on 16 vCPUs (AMD EPYC, Intel Xeon).", "PBEsol Fermi sheets at 295 K, for the sum over their triangles, in our DFT code, 2 runs (14 atoms): 118 to 555 s each on 32 vCPUs (Intel Xeon).", "LAK Fermi sheets at 295 K, for the sum over their triangles, in our DFT code, 2 runs (14 atoms): 79 to 456 s each on 16 vCPUs (AMD EPYC).", "HSE06 Fermi sheets at 295 K, for the sum over their triangles, in our DFT code (14 atoms): 192 s on 16 vCPUs (AMD EPYC).", "r²SCAN with spin–orbit coupling Fermi sheets at 295 K, for the sum over their triangles, in our DFT code, in which at least one calculation stopped for want of memory, 2 runs: 211 to 234 s each on 16 vCPUs (AMD EPYC, Intel Xeon).", "r²SCAN with spin–orbit coupling Fermi sheets at 295 K, for the sum over their triangles, in our DFT code, 2 runs (14 atoms): 162 to 1,000 s each on 32 vCPUs (AMD EPYC, Intel Xeon)."]}